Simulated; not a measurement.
{"formula": "RbBrF6", "space_group": "R-3m", "property": "Seebeck coefficient against doping and temperature", "of": {"carriers": "electrons"}, "method": {"name": "Boltzmann equation at a constant relaxation time, on HSE06's bands with spin–orbit coupling, as our own script fitted them to its levels and r²SCAN's", "program": "The DFT code and BoltzTraP2 26.3.1", "known_error": "In our only tests with gaps over 1 eV in r²SCAN, on three oxides and TiCoSb, whose gaps reach 2.2 eV, it fell short of all 14 measured coefficients, typically by a third."}, "notes": ["BoltzTraP2 interpolated the bands from 65 k-points that symmetry leaves distinct, and misses further points near the edges by about 1 meV.", "Each mass is that of one parabolic band with as many electrons and the same conductivity or Seebeck coefficient.", "The values without an axis are for grains of all orientations side by side.", "While one sign of carrier conducts, the coefficient depends on how the relaxation time changes with energy, and not on its length. The second set of values has scattering in proportion to the density of states, which in doped crystals missed measurements by more, nearly always falling short, and sometimes had the wrong sign.", "Doping only moves the Fermi level in the static crystal's bands, which is crude at 10²¹ per cm³. Phonon drag and polarons are left out, and whether the crystal can be so doped or so heated isn't calculated.", "The remaining notes are on the crystal's structure and ground state.", "The gap of a halide in r²SCAN is typically 25 to 35% too narrow, by our tests."], "caution": "Some of these results are doubtful; see the notes after them.", "values": {"net_doping_per_cm3": [1e+18, 1e+19, 1e+20, 1e+21], "seebeck_coefficient_microvolt_per_K": {"300 K": [-773, -575, -376, -179], "600 K": [-815, -616, -418, -217], "900 K": [-829, -630, -432, -230]}, "seebeck_coefficient_with_scattering_by_density_of_states_microvolt_per_K": {"300 K": [-743, -544, -346, -153], "600 K": [-805, -606, -408, -210], "900 K": [-829, -631, -432, -232]}, "seebeck_coefficient_by_axis_microvolt_per_K": {"a": {"300 K": [-776, -578, -380, -181], "600 K": [-816, -617, -419, -218], "900 K": [-829, -631, -432, -230]}, "c": {"300 K": [-770, -571, -373, -177], "600 K": [-814, -615, -417, -216], "900 K": [-828, -630, -431, -230]}}, "conductivity_over_relaxation_time_1e18_per_ohm_m_s": {"300 K": [0.0049, 0.049, 0.49, 4.5], "600 K": [0.0033, 0.033, 0.33, 3.1], "900 K": [0.0024, 0.024, 0.24, 2.3]}, "conductivity_over_relaxation_time_by_axis_1e18_per_ohm_m_s": {"a": {"300 K": [0.0037, 0.037, 0.37, 3.5], "600 K": [0.0025, 0.025, 0.25, 2.4], "900 K": [0.0019, 0.019, 0.19, 1.8]}, "c": {"300 K": [0.0073, 0.073, 0.73, 6.7], "600 K": [0.0048, 0.048, 0.48, 4.5], "900 K": [0.0036, 0.036, 0.35, 3.3]}}, "fermi_level_above_the_conduction_band_bottom_eV": {"300 K": [-0.18, -0.12, -0.06, 0.01], "600 K": [-0.41, -0.29, -0.17, -0.04], "900 K": [-0.65, -0.47, -0.29, -0.1]}, "conductivity_mass_in_electron_masses": {"300 K": [5.7, 5.7, 5.8, 6.2], "600 K": [8.5, 8.5, 8.6, 9.2], "900 K": [12, 12, 12, 12]}, "seebeck_mass_in_electron_masses": {"300 K": [8.7, 8.7, 8.7, 8.0], "600 K": [6.0, 6.0, 6.0, 5.5], "900 K": [4.5, 4.5, 4.4, 4.1]}, "highest_power_factor_over_relaxation_time_1e10_W_per_m_K2_s": {"300 K": 15, "600 K": 14, "900 K": 12}, "doping_at_that_power_factor_per_cm3": {"300 K": 9e+20, "600 K": 1e+21, "900 K": 1e+21}, "seebeck_coefficient_at_that_power_factor_microvolt_per_K": {"300 K": -186, "600 K": -217, "900 K": -230}, "gap_of_these_bands_eV": 4.93}, "structure": {"cell": {"a": 7.761, "c": 7.575}, "sites": [["Rb", "3a", 0, 0, 0], ["Br", "3b", 0, 0, 0.5], ["F", "18h", 0.1127, 0.8873, 0.6469]], "relaxed_in": "r²SCAN", "starting_structure": "a calculated one from the Materials Cloud three-dimensional crystals database, as copied in the data set Massive Atomic Diversity"}, "ground_state": {"method": "r²SCAN", "program": "dft", "energy_above_hull_meV_per_atom": 0, "magnetic_order": "none"}, "notes_on_the_results": {"notes": ["The electrons are so heavy that they may hop rather than move in bands, which the calculation assumes.", "The bands are r²SCAN's, corrected by a fit to HSE06's own levels at 57 k-points. Near the edges the fit misses a point that is left out of it by about 1 meV, on average.", "The bands have a gap of 4.93 eV, against a gap of 4.02 eV in r²SCAN with spin–orbit coupling.", "Within 0.3 eV of their bottom, the conduction bands have minima at the zone-boundary point k = (0.5, 0, 0.5) (one valley). Here k is in the reciprocal axes of the conventional cell. Valleys with a barrier of under 15 meV between them count as one.", "The highest power factor is sought among the dopings of 10¹⁷ to 10²¹ per cm³ that give the coefficient the carriers' own sign, and leave the Fermi level within 0.5 eV of the gap. At 600 and 900 K it is still rising at one of those limits."]}, "run_times": {"this_property": ["r²SCAN+SOC single point with band energies, 2 runs (8 atoms, 108 k-points): 6 s (bands at 44 k-points) and 6 s (bands at 39 k-points) on 16 vCPUs (AMD EPYC).", "r²SCAN+SOC single point with band energies, 2 runs (8 atoms, 108 k-points): 7 s (bands at 10 k-points) and 8 s (bands at 12 k-points) on 4 vCPUs (AMD EPYC).", "Gaussian-process model of a hybrid's correction to the bands, 3 runs: 1 s each on 4 vCPUs (AMD EPYC), summing to 3 s.", "HSE06+SOC single point with band energies, 2 runs (8 atoms, 54 k-points, light settings): 65 s (bands at 25 k-points) and 70 s (bands at 20 k-points) on 16 vCPUs (AMD EPYC).", "BoltzTraP2, band interpolation and Boltzmann transport (8 atoms, 4 bands, 65 irreducible k-points): 3 s on 4 vCPUs (AMD EPYC).", "BoltzTraP2, band interpolation and search for valleys (8 atoms, 4 bands, 65 irreducible k-points): 2 s on 4 vCPUs (AMD EPYC).", "Together these used 41 vCPU-minutes."]}}